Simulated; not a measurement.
{"formula": "Ag5Se", "space_group": "P-62m", "property": "orbital make-up of the electronic states", "method": {"name": "r²SCAN, with Löwdin's projections of the states", "program": "our DFT code", "known_error": "In our tests on 61 crystals, our DFT code and VASP agreed within 0.05 eV on a centre and 1 point on a share nine times in ten, but another choice of orbitals often changes a share by 10 to 60% of itself, and typically moves a centre by 0.1 eV, or by 0.3 for an early metal's d and 0.7 for a metal's p."}, "notes": ["Our DFT code projects the states on free atoms' orbitals, made orthogonal by Löwdin's method, and our own script averages over energy, so counts and shares are approximate.", "A shell's centre is the mean energy of the middle 80% of its filled states, over all its element's atoms, and its marks are the means around their 10% and 90% points. Its count includes its share of the bonds, so a formally empty shell has one too.", "Energies are from the Fermi level, and states are counted down to −12 eV, or −17 for Se 4p. A shell may have gaps between its marks, so its centre is a mean and needn't be a level. Weight in a distant band can pull a mark far out, and the centre too.", "Densities of states are of both spins, and are converged to about 5%, except beside narrow peaks and in dips. Those at the Fermi level are averaged over about 0.1 eV, so beside a steep edge they take in its tail.", "These states are calculated without spin–orbit coupling, which would split Se 4p."], "caution": "Some of these results are doubtful; see the notes after them.", "structure": {"cell": {"a": 5.117, "c": 4.78}, "sites": [["Ag", "2c", "1/3", "2/3", 0], ["Ag", "3g", 0.3436, 0, 0.5], ["Se", "1a", 0, 0, 0]], "relaxed_in": "r²SCAN", "starting_structure": "a calculated one from the Alexandria database"}, "values": {"filled_shells": {"Ag 4d": {"electrons_per_atom": 9.9, "centre_eV": -4.71, "lower_mark_eV": -6.1, "upper_mark_eV": -3.4}, "Se 4p": {"electrons_per_atom": 4.8, "centre_eV": -3.94, "lower_mark_eV": -6.6, "upper_mark_eV": -1.2}}, "states_at_the_fermi_level_per_eV_per_atom": 0.18, "mean_states_per_eV_per_atom_in_ranges_from_the_fermi_level": {"−1.5 to 0 eV": 0.27, "−0.3 to 0 eV": 0.21, "0 to 0.3 eV": 0.16, "0 to 1.5 eV": 0.25}, "shares_at_the_fermi_level_percent": {"Se 4p": 23, "Ag 4d": 13, "the rest": 64}, "states_at_the_fermi_level_per_eV_per_atom_of_its_element": {"Ag 4d": 0.028, "Se 4p": 0.25}}, "ground_state": {"method": "r²SCAN", "program": "our DFT code", "energy_above_hull_meV_per_atom": 78, "magnetic_order": "none"}, "notes_on_the_results": {"notes": ["Within 1.5 eV of the Fermi level the density of states, per eV and atom and averaged over about 0.1 eV, is highest (0.45) at −1.35 eV. Within 1.5 eV of the Fermi level it is lowest (0.16) at +0.15 eV.", "The rest of the states lies in shells that aren't named, such as most elements' outer s, or in no orbital, as between the atoms. At the Fermi level it is so large that the named shells are a poor description. Most metals' empty p shells aren't projected on, so their neighbours' counts and shares take in part of that weight.", "The remaining notes are on the crystal's structure and ground state.", "Another structure of this formula, one from Alexandria in space group Cmmm, lies 32 meV per atom below the crystal."]}, "run_times": {"this_property": ["Our DFT code, r²SCAN single point with density of states (6 atoms, 8×8×8 k-mesh, 3,150-point k-mesh for the density of states): 1.7 min on 4 vCPUs (Intel Xeon)."]}}